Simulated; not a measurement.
{"material": "amorphous SiO₂/largely crystalline HfO₂ with an oxide layer of 75% Zr and 25% Y", "family": "dipole layers between amorphous silica and largely crystalline hafnia", "design": {"dopant": "Y", "codopant": "Zr", "share": 75}, "added_cations_1e14_per_cm2": {"Y": 1.81, "Zr": 5.44}, "method": "Learned potentials made this structure. NEP89 quenched the two films, and PET-MAD relaxed them, and then, with every mass set to 25 u, melted the middle of the stack at 5000 K, held it at 3200 K for 4.5 ps, cooled it to 1400 K in 9 ps and then to 100 K, and relaxed it. r²SCAN at 500 eV (PAW, Γ point, dipole correction) then relaxed it for up to 12 steps, towards 0.12 eV/Å. Atoms tagged 0 stayed where the potentials put them, and those tagged 2 moved as one body. The undoped stacks' and crystalline oxides' values were calculated beforehand in the DFT code, with the same PAW files. A threshold shift is the vacuum step of a blank, which is the same stack with a layer of HfO₂, less this stack's.", "check_against_measurements": "This method missed its check: for six elements, differences between mean shifts were 0.32 V off, where 0.25 was allowed and predicting no change gives 0.44. That supports a large change's direction, and not its size. The other quantities are unchecked. Measured with Y alone, in other stacks: −0.14 V for 0.1 nm of its oxide, and −0.22 V for 0.7 nm (Zheng et al., IEEE Transactions on Electron Devices, 2022). No measured shift was compared for Zr.", "limits": "There is no silicon channel, gate metal or fixed charge, and the layer was put at the interface by hand. The potentials have no explicit long-range electrostatics. PET-MAD's energies favour large dipoles more than r²SCAN's do, so it probably exaggerates differences between layers. The slab's free faces can set its gap. The melt's height is fixed by an assumed volume for each oxide, which the added thickness mostly repeats.", "note": "This is one small glass. Its step scatters from glass to glass by 0.6 to 1.2 V, depending on the layer, so only the mean of many is a prediction. A state's shares are as the DFT code divides it among the atoms, and another division would give other shares.", "zero_of_the_shifts": "The blank only adds HfO₂ to HfO₂, which should shift nothing, yet its vacuum step lies 0.26 ± 0.05 V from that of the stack with no layer, for an unknown cause. So the zero of these shifts is unsure by about that much, and those from the blank were mostly more negative than the measured ones. This layer's mean shift is negative from the blank and positive from the stack with no layer, so the calculation doesn't show which way it moves a threshold.", "threshold_shift_of_all_cells_V": {"mean": -0.12, "standard_error": 0.061, "cells": 127, "mean_from_the_stack_with_no_layer": 0.141}, "r2SCAN": {"vacuum_step_hafnia_less_silica_eV": -0.62, "slab_gap_eV": 4.322, "highest_filled_state_shares": {"O": 0.93, "Si": 0.0, "Hf": 0.02, "Zr": 0.04, "Y": 0.01}, "lowest_empty_state_shares": {"O": 0.61, "Si": 0.22, "Hf": 0.03, "Zr": 0.14, "Y": 0.01}, "threshold_shift_V": -1.324, "largest_force_left_eV_per_angstrom": 0.094, "dopants": {"Y": {"effective_coordination_number": 5.26, "oxygen_bond_angstrom": 2.257, "share_of_its_oxygens_on_Si": 0.0, "share_of_its_oxygens_on_Hf": 0.73}, "Zr": {"effective_coordination_number": 5.19, "oxygen_bond_angstrom": 2.071, "share_of_its_oxygens_on_Si": 0.24, "share_of_its_oxygens_on_Hf": 0.6}}, "Si_O_Si_bridges": 44, "oxygens_on_one_Si": 7, "O_O_bonds": 0}, "structure_from_the_learned_potentials": {"cell_angstrom": [10.5, 10.5, 29.0], "elements": "O O O O O Si Si O Si Si Si Si O O O O O O Si O O O Si O Si Si O Si Si O O O O O O Si O O O O Si O O O O Si Si Si O O O Si Si Si O O O O O O O Si O O O Si O O Si Si O O Hf Hf O Hf Hf O Hf O O O O O Hf O O O O Hf O O Hf Hf Hf Hf Hf O Hf O O Hf Hf O O O O O O O O Hf O O Hf O Hf O O O O O Hf O O Hf O O O O O Hf O O O O Hf O Hf O O O Hf O O O O O O Zr Zr Zr O O O Zr O O O O Y Y O Zr Zr O O", "tags": "11100010101011010011110001001100010111001110101101010011110111000111000021212112221112111112212111112221211122222222222121111112212221112112122211111111111111111111111", "positions_angstrom": [[7.374, 0.829, 9.374], [1.21, 7.905, 9.537], [10.098, 8.062, 12.217], [3.056, 2.138, 5.164], [9.836, 2.84, 7.456], [6.588, 8.017, 8.413], [9.378, 6.619, 12.039], [6.633, 6.939, 7.209], [2.748, 8.253, 9.194], [5.746, 5.693, 6.721], [6.163, 2.649, 13.004], [9.728, 3.36, 5.902], [9.06, 9.658, 10.4], [5.627, 1.797, 20.136], [7.892, 8.933, 8.259], [2.662, 1.596, 11.104], [4.562, 0.267, 6.331], [6.863, 2.815, 7.397], [6.279, 7.11, 11.387], [0.454, 2.357, 12.249], [6.841, 1.696, 11.825], [6.42, 7.334, 9.812], [1.737, 2.535, 5.997], [1.404, 1.349, 7.074], [3.181, 6.99, 6.577], [0.881, 6.315, 9.833], [0.522, 5.616, 8.406], [4.098, 9.515, 7.198], [9.88, 9.607, 11.785], [7.015, 4.331, 18.236], [2.936, 9.624, 8.349], [5.341, 8.984, 8.087], [10.031, 4.957, 6.027], [0.798, 10.344, 11.447], [1.696, 6.51, 6.176], [1.054, 1.406, 11.063], [3.544, 8.328, 10.753], [4.614, 2.672, 12.421], [3.284, 7.019, 8.211], [5.412, 4.876, 8.082], [3.482, 1.544, 12.506], [0.492, 1.741, 9.589], [4.974, 6.108, 11.463], [1.871, 3.975, 6.766], [6.944, 4.025, 13.156], [6.883, 3.196, 5.802], [3.434, 6.566, 11.7], [0.97, 2.383, 13.814], [3.531, 8.483, 6.075], [0.693, 3.712, 14.666], [0.426, 2.668, 5.042], [4.626, 9.528, 11.529], [5.512, 3.273, 8.197], [0.095, 1.511, 8.029], [10.056, 6.037, 10.675], [7.747, 6.724, 11.873], [2.274, 5.947, 10.73], [3.171, 6.712, 13.244], [6.562, 4.777, 5.672], [5.163, 0.094, 10.457], [3.954, 10.435, 12.701], [8.468, 10.214, 9.018], [9.449, 0.382, 7.931], [4.343, 6.039, 5.997], [8.344, 2.953, 5.194], [6.241, 1.352, 10.374], [5.564, 2.663, 9.686], [5.75, 8.51, 12.082], [0.892, 5.282, 6.867], [4.426, 1.811, 5.955], [4.299, 2.592, 7.378], [5.72, 2.302, 5.107], [7.299, 1.803, 23.528], [0.096, 3.006, 19.719], [2.046, 0.66, 23.948], [0.312, 7.806, 19.847], [3.799, 1.81, 23.528], [5.566, 6.975, 19.838], [8.889, 0.378, 18.771], [2.043, 5.913, 23.956], [0.296, 3.063, 21.949], [9.046, 8.353, 23.897], [7.301, 6.862, 17.911], [9.41, 5.287, 16.33], [3.945, 3.004, 19.907], [5.551, 0.659, 23.951], [5.191, 5.794, 16.256], [1.12, 3.53, 17.86], [0.379, 1.119, 19.033], [7.289, 3.009, 19.788], [8.834, 1.725, 20.224], [0.294, 5.588, 22.141], [3.794, 7.063, 23.526], [9.4, 10.268, 14.978], [9.047, 9.721, 22.419], [5.451, 5.619, 18.23], [7.29, 8.093, 19.76], [5.56, 4.293, 20.328], [8.796, 5.404, 18.31], [0.294, 6.207, 18.365], [9.044, 5.911, 23.958], [0.296, 1.806, 23.529], [5.548, 9.724, 22.423], [8.304, 3.027, 15.487], [5.546, 5.915, 23.955], [2.083, 6.762, 20.038], [7.22, 9.529, 18.304], [2.013, 3.966, 20.221], [7.299, 0.338, 22.13], [5.546, 3.102, 23.903], [9.047, 3.098, 23.911], [2.046, 9.727, 22.419], [2.043, 8.354, 23.891], [0.296, 8.314, 21.938], [7.297, 7.06, 23.528], [0.296, 0.341, 22.133], [9.046, 4.47, 22.436], [7.306, 3.061, 21.95], [5.543, 8.356, 23.897], [3.843, 9.377, 18.105], [3.797, 8.315, 21.939], [7.442, 10.236, 15.265], [2.192, 5.278, 18.358], [0.48, 8.877, 18.14], [2.079, 9.356, 20.258], [5.4, 0.334, 18.766], [2.385, 8.29, 15.682], [7.301, 8.31, 21.941], [3.795, 5.588, 22.142], [4.958, 8.385, 15.402], [3.8, 0.341, 22.135], [5.546, 4.476, 22.433], [2.048, 3.101, 23.903], [7.134, 1.531, 18.236], [9.04, 4.35, 20.296], [5.184, 0.666, 16.725], [0.295, 7.062, 23.525], [9.234, 3.296, 18.179], [3.746, 8.001, 19.784], [9.045, 0.654, 23.949], [8.939, 6.915, 19.85], [7.298, 5.587, 22.142], [2.043, 4.474, 22.432], [3.798, 3.063, 21.946], [9.414, 8.427, 15.576], [5.468, 9.463, 20.281], [3.674, 6.758, 18.156], [5.998, 1.935, 14.431], [7.292, 6.53, 14.665], [3.68, 6.699, 15.346], [1.9, 10.484, 18.468], [10.226, 2.961, 16.362], [9.076, 9.426, 20.224], [9.69, 5.654, 13.254], [3.953, 4.159, 18.278], [8.257, 4.933, 14.456], [2.103, 0.376, 16.554], [2.163, 5.724, 16.317], [2.524, 1.848, 13.766], [3.438, 1.258, 19.068], [7.068, 8.075, 16.011], [0.52, 7.239, 16.362], [0.203, 1.342, 14.795], [7.029, 1.507, 16.077], [3.719, 9.867, 16.03], [9.174, 10.327, 13.01], [9.237, 0.906, 16.773]]}, "structure_after_r2SCAN": {"cell_angstrom": [10.5, 10.5, 29.0], "elements": "O O O O O Si Si O Si Si Si Si O O O O O O Si O O O Si O Si Si O Si Si O O O O O O Si O O O O Si O O O O Si Si Si O O O Si Si Si O O O O O O O Si O O O Si O O Si Si O O Hf Hf O Hf Hf O Hf O O O O O Hf O O O O Hf O O Hf Hf Hf Hf Hf O Hf O O Hf Hf O O O O O O O O Hf O O Hf O Hf O O O O O Hf O O Hf O O O O O Hf O O O O Hf O Hf O O O Hf O O O O O O Zr Zr Zr O O O Zr O O O O Y Y O Zr Zr O O", "tags": "11100010101011010011110001001100010111001110101101010011110111000111000021212112221112111112212111112221211122222222222121111112212221112112122211111111111111111111111", "positions_angstrom": [[7.336, 0.802, 9.393], [1.169, 7.905, 9.509], [10.068, 8.049, 12.222], [3.056, 2.138, 5.164], [9.836, 2.84, 7.456], [6.588, 8.017, 8.413], [9.314, 6.62, 12.063], [6.633, 6.939, 7.209], [2.71, 8.248, 9.18], [5.746, 5.693, 6.721], [5.953, 2.616, 12.956], [9.728, 3.36, 5.902], [9.057, 9.622, 10.36], [5.162, 1.629, 20.032], [7.892, 8.933, 8.259], [2.512, 1.624, 11.089], [4.562, 0.267, 6.331], [6.863, 2.815, 7.397], [6.215, 7.148, 11.392], [0.234, 2.33, 12.218], [6.65, 1.593, 11.852], [6.374, 7.347, 9.812], [1.737, 2.535, 5.997], [1.404, 1.349, 7.074], [3.181, 6.99, 6.577], [0.834, 6.319, 9.836], [0.522, 5.616, 8.406], [4.098, 9.515, 7.198], [9.794, 9.58, 11.784], [6.58, 4.167, 18.165], [2.936, 9.624, 8.349], [5.341, 8.984, 8.087], [10.031, 4.957, 6.027], [0.708, 10.343, 11.505], [1.696, 6.51, 6.176], [0.917, 1.398, 11.074], [3.471, 8.327, 10.745], [4.416, 2.704, 12.362], [3.284, 7.019, 8.211], [5.412, 4.876, 8.082], [3.303, 1.56, 12.502], [0.411, 1.738, 9.59], [4.917, 6.142, 11.475], [1.871, 3.975, 6.766], [6.798, 3.958, 13.026], [6.883, 3.196, 5.802], [3.362, 6.541, 11.682], [0.698, 2.289, 13.798], [3.531, 8.483, 6.075], [0.327, 3.598, 14.643], [0.426, 2.668, 5.042], [4.529, 9.553, 11.5], [5.512, 3.273, 8.197], [0.095, 1.511, 8.029], [10.023, 6.029, 10.704], [7.691, 6.777, 11.865], [2.243, 5.927, 10.668], [3.0, 6.619, 13.201], [6.562, 4.777, 5.672], [5.044, 0.084, 10.383], [3.813, 10.454, 12.648], [8.455, 10.219, 9.008], [9.449, 0.382, 7.931], [4.343, 6.039, 5.997], [8.344, 2.953, 5.194], [6.157, 1.309, 10.353], [5.549, 2.659, 9.68], [5.67, 8.558, 12.06], [0.892, 5.282, 6.867], [4.426, 1.811, 5.955], [4.299, 2.592, 7.378], [5.72, 2.302, 5.107], [6.812, 1.627, 23.44], [-0.36, 2.85, 19.65], [1.559, 0.483, 23.86], [-0.133, 7.641, 19.767], [3.311, 1.634, 23.44], [5.114, 6.811, 19.76], [8.455, 0.214, 18.701], [1.556, 5.737, 23.868], [-0.191, 2.887, 21.861], [8.559, 8.177, 23.809], [6.856, 6.708, 17.829], [9.028, 5.19, 16.278], [3.468, 2.827, 19.825], [5.064, 0.483, 23.863], [4.779, 5.555, 16.184], [0.7, 3.374, 17.787], [-0.06, 0.974, 18.962], [6.823, 2.842, 19.714], [8.381, 1.562, 20.137], [-0.193, 5.412, 22.053], [3.307, 6.887, 23.438], [9.042, 10.164, 14.912], [8.56, 9.544, 22.331], [5.006, 5.436, 18.165], [6.832, 7.929, 19.672], [5.082, 4.119, 20.233], [8.355, 5.258, 18.241], [-0.149, 6.061, 18.299], [8.557, 5.735, 23.87], [-0.192, 1.63, 23.441], [5.06, 9.548, 22.335], [7.952, 2.929, 15.423], [5.059, 5.739, 23.867], [1.646, 6.599, 19.95], [6.779, 9.366, 18.197], [1.544, 3.803, 20.144], [6.812, 0.162, 22.042], [5.058, 2.925, 23.815], [8.56, 2.922, 23.823], [1.558, 9.551, 22.331], [1.556, 8.178, 23.804], [-0.192, 8.138, 21.851], [6.81, 6.884, 23.44], [-0.192, 0.165, 22.045], [8.559, 4.294, 22.348], [6.818, 2.885, 21.862], [5.055, 8.179, 23.81], [3.391, 9.222, 18.024], [3.31, 8.139, 21.851], [7.078, 10.16, 15.142], [1.747, 5.124, 18.283], [0.012, 8.728, 18.06], [1.606, 9.182, 20.166], [4.951, 0.176, 18.665], [1.977, 8.127, 15.596], [6.814, 8.134, 21.853], [3.308, 5.411, 22.054], [4.568, 8.209, 15.397], [3.312, 0.165, 22.047], [5.059, 4.299, 22.345], [1.561, 2.924, 23.815], [6.712, 1.37, 18.158], [8.564, 4.182, 20.209], [4.787, 0.508, 16.612], [-0.193, 6.886, 23.437], [8.819, 3.162, 18.087], [3.302, 7.838, 19.699], [8.558, 0.478, 23.861], [8.483, 6.755, 19.778], [6.811, 5.411, 22.054], [1.556, 4.298, 22.344], [3.311, 2.887, 21.858], [9.018, 8.333, 15.507], [5.002, 9.303, 20.179], [3.244, 6.613, 18.05], [5.675, 1.934, 14.377], [6.936, 6.402, 14.597], [3.294, 6.52, 15.333], [1.444, 10.316, 18.387], [9.849, 2.792, 16.307], [8.598, 9.267, 20.139], [9.534, 5.696, 13.33], [3.491, 3.999, 18.209], [8.014, 4.873, 14.408], [1.684, 0.21, 16.484], [1.734, 5.564, 16.256], [2.287, 1.828, 13.733], [2.98, 1.094, 18.968], [6.691, 7.972, 15.942], [0.102, 7.087, 16.271], [-0.078, 1.206, 14.723], [6.651, 1.407, 16.015], [3.298, 9.694, 15.968], [8.94, 10.252, 12.935], [8.848, 0.782, 16.696]]}, "run_times": ["melt and quench of 2 cells with the learned potential PET-MAD, 64 runs (167 atoms): 2,131 to 6,857 s each on 4 vCPUs (AMD EPYC, Intel Xeon).", "r²SCAN relaxation, 127 runs (167 atoms): 118 to 1,053 s each on 16 vCPUs (AMD EPYC, Intel Xeon).", "HSE06 single point, 4 runs (167 atoms): 379 to 1,100 s each on 16 vCPUs (AMD EPYC)."]}